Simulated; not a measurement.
{"formula": "La2AgP2O", "space_group": "C2/m", "property": "point defect", "of": {"defect": "La vacancy", "site": ["La", "4i", 0.1726, 0, 0.7307]}, "method": {"name": "HSE06 supercell at one k-point, with the atoms held where r²SCAN left them after a search in PBEsol, and corrected for its size", "program": "VASP 6.6.1, with our DFT code for the band gap and the permittivities, and pydefect 0.10.1 for the correction"}, "notes": ["The remaining notes are on the crystal's structure and ground state.", "r²SCAN puts Cu's and Ag's filled d levels too high, so such a compound's gap is typically 0.6 to 1.1 eV too narrow, and can close."], "caution": "Some of these results are doubtful; see the notes after them.", "values": {"host_band_gap_eV": 0.58}, "structure": {"cell": {"a": 15.312, "b": 4.34, "c": 10.157, "beta": 131.01}, "sites": [["La", "4i", 0.1339, 0, 0.3119], ["La", "4i", 0.1726, 0, 0.7307], ["Ag", "4i", 0.4109, 0, 0.1223], ["P", "4i", 0.1517, 0, 0.0312], ["P", "4i", 0.454, 0, 0.55], ["O", "4i", 0.278, 0, 0.6286]], "relaxed_in": "r²SCAN", "starting_structure": "a calculated one, made by putting other elements into a structure from the Materials Project or the Crystallography Open Database and relaxing it with the learned potential PET-OMat"}, "ground_state": {"method": "r²SCAN", "program": "our DFT code", "energy_above_hull_meV_per_atom": 6, "magnetic_order": "none"}, "notes_on_the_results": {"notes": ["Charges from +3 to −3 were calculated, in a supercell of 48 atoms whose images lie 10.0 Å apart. There, at one mean-value k-point, away from Γ, VASP relaxed twelve defect structures with PBEsol, and then, with r²SCAN, the best at each charge that the defect held. A relaxation stops, often at its first step in the second functional, once it is predicted to gain under 4 meV more in the first or 8 meV in the second, and that gain is counted. One that runs out of steps may have up to 50 meV left. The size correction (after Kumagai and Oba) uses a static permittivity of 23 to 30 by axis, from our DFT code's perturbation theory with r²SCAN. That functional gives this crystal a direct gap of only 0.41 eV, so the permittivity is a rough one, from a coarse k-mesh that avoids the points of high symmetry. Of two sites it is on the one that is lowest at a charge of +1, by 0.40 eV in PBEsol. Its other charges were started only there, and on another site its levels may differ.", "VASP then ran HSE06 on two of the defect's structures and on the perfect cell, with the atoms held. Those are the states that were stable in r²SCAN or might become so, and the hybrid hasn't tested any other charge. The valence-band top is the perfect cell's highest level, moved by r²SCAN's step from its k-point to the true top, and the gap of 0.6 eV is HSE06's by our DFT code.", "As the Fermi level rises through the gap, the defect's charge seems to go from 0 to −1, then −2, then −3. (0/−1) isn't settled: at a charge of 0, not every starting structure settled in the search for a distortion that traps its hole. (−1/−2) isn't settled: at a charge of −2, its hole might trap itself in so polar a crystal, and no distortion that would trap it was calculated. The charge of −1 may not be stable at all, since the state at a charge of −2 may lie lower. (−2/−3) isn't settled: at a charge of −2, its hole might trap itself in so polar a crystal, and no distortion that would trap it was calculated. It isn't known whether the defect can turn positive.", "Counting from the valence-band top, the study from r²SCAN's energies, in the same gap, has (0/−1) not settled; (−1/−2) not settled; (−2/−3) not settled. Not all of that study's levels are settled.", "At a charge of −1, its nearest O (at first 2.42 Å away) moves about 0.35 Å outwards. At a charge of −3, its nearest O (at first 2.42 Å away) moves about 0.35 Å outwards.", "At a charge of −1 a carrier has a wide orbital, which in so small a cell gains up to 0.13 eV too much by exchange with itself, so it may be bound that much less.", "Much of the conduction-band bottom lies on La, whose 4f levels r²SCAN misplaces, so the defect's levels are less sure than usual.", "These further numbers aren't settled. By HSE06's own states, at −1 and −3, (−1/−3) lies 0.10 eV above the valence-band top. The energy of so spread a hole depends on the cell. At its one k-point, the perfect crystal's highest filled level lies 0.50 eV below the valence-band top, and the hole gains up to 0.13 eV by exchange with itself.", "The study in r²SCAN has these doubts, which the hybrid hasn't tested. Two or more of the vacancy's holes can bond the anions around it in many ways, and the search began from few of those. In our tests on cations' vacancies a wider one lowered some states by over 1 eV, and changed the stable charges of 25 of 38, mostly by adding a positive one low in the gap. So at the charges that hold that many holes the energy may be too high, and a stable charge or a level may be missing or wrong."], "on_the_method": {"known_error": "This sort of defect wasn't checked systematically, but donors' levels deeper than 0.1 eV were 0.3 eV from measured ones on average, and anion vacancies' 0.5 eV."}}, "run_times": {"this_property": ["Our DFT code, r²SCAN single point (12 atoms, 40 k-points): 7 s on 4 vCPUs (Intel Xeon).", "Our DFT code, HSE06 single point with band energies (12 atoms, 72 k-points, bands at 3 k-points): 4.6 min on 16 vCPUs (Intel Xeon).", "Our DFT code, HSE06 single point (12 atoms, 72 k-points): 2.4 min on 16 vCPUs (Intel Xeon).", "Our DFT code, r²SCAN single point with band energies (12 atoms, 81 k-points, bands at 4 k-points): 13 s on 4 vCPUs (Intel Xeon).", "Our DFT code, r²SCAN DFPT permittivity and Born charges with their ground state (12 atoms, 45 k-points): 2.1 min on 16 vCPUs (Intel Xeon).", "Our DFT code, r²SCAN DFPT Γ-point phonons with their ground state (12 atoms, 45 k-points): 9.3 min on 16 vCPUs (Intel Xeon).", "pydefect, finite-size charge corrections, 15 runs: 2 to 3 s each on 4 vCPUs, summing to 34 s.", "Its runs, timed or not, include those on the perfect crystal, and the semilocal search for the defect's structures."]}}